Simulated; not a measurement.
{"formula": "BaLaAu2Sb2", "space_group": "P6_3/mmc", "property": "Mössbauer parameters", "of": {"nucleus": "197Au"}, "method": {"name": "r²SCAN+rVV10", "program": "dft", "known_error": "Those of linear gold(I) were 11 to 38% too small, and those of square-planar gold(III) up to 1.9 mm/s off, most of all where the measured one is near zero."}, "notes": ["Spin–orbit coupling is left out, which can move the gradients at and beside Au and Sb. In our tests it moved some heavy elements' by next to nothing, and Bi's in Bi₂Se₃ by over half.", "The line was fitted to shifts from −1.47 to +2.45 mm/s, so one outside that range may be further off."], "structure": {"cell": {"a": 4.686, "c": 18.089}, "sites": [["Ba", "2a", 0, 0, 0], ["La", "2b", 0, 0, 0.25], ["Au", "4f", "1/3", "2/3", 0.1569], ["Sb", "4f", "1/3", "2/3", 0.6256]], "relaxed_in": "r²SCAN+rVV10", "starting_structure": "a calculated one, made by putting other elements into a structure from the Materials Project or the Crystallography Open Database and relaxing it with the learned potential PET-OMat"}, "values": {"sites": {"Au": {"isomer_shift_mm_per_s": null, "quadrupole_splitting_mm_per_s": 1.81, "Vzz_1e21_V_per_m2": 17.1, "asymmetry": 0, "Vzz_axis": "along c"}}}, "ground_state": {"method": "r²SCAN+rVV10", "program": "dft", "energy_above_hull_meV_per_atom": 2, "magnetic_order": "none"}, "notes_on_the_results": {"notes": ["The parameters are for atoms at rest. Velocities are for the γ ray of 77.3 keV. The splitting has the sign of eQVzz, for the ground level's tabulated quadrupole moment Q of +547 mb (Stone, IAEA, INDC(NDS)-0833, 2021).", "At Au the isomer shift comes out as +3.26 mm/s.", "By Löwdin's projections in the DFT code, Au's d orbitals hold 9.62 electrons, and dxy + dx²−y² − (dxz + dyz)/2 − dz² is −0.05, with z along the axis of Vzz. These counts move charge from anions to cations, so they compare only between sites with like neighbours, and to about 0.03 electron. A positive imbalance makes Vzz more positive, but uneven p orbitals, which aren't counted, often outweigh it.", "The isomer shift is against a source in Pt, from the density at the nucleus by a straight line that is fitted to the measured shifts of 12 sites. It misses those by nearly a fifth of their range, so the shift isn't given as a value."]}, "run_times": {"this_property": ["r²SCAN+rVV10 single point with electric field gradients (12 atoms, 784 k-points): 47 s on 4 vCPUs (Intel Xeon).", "r²SCAN+rVV10 single point with electric field gradients on a coarser k-mesh as a check (12 atoms, 363 k-points): 54 s on 4 vCPUs (Intel Xeon).", "r²SCAN+rVV10 single point (12 atoms, 363 k-points): 14 s on 16 vCPUs (AMD EPYC).", "Together these used 10 vCPU-minutes."]}}